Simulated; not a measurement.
{"step": "AlI3* → AlI2* + I*", "covered_by": "F*, 12 in the cell, or 11.9 a nm²", "face": "RhAl(110)", "about": "Part of a network of reactions for the thermal atomic layer deposition of RhAl on itself. The slab was cut from the crystal at rev-vdW-DF2's lattice (a = 2.990 Å), and is 6.4 Å thick, with its lowest 50% of atoms held and Al and Rh outermost. In rev-vdW-DF2 it had the lowest surface energy of 8 endings of 5 low-index faces that aren't polar, each in its smallest cell, at chemical potentials midway between those of the film's equilibria with its two neighbouring solids. In rev-vdW-DF2's tests of this slab with Cl, CO and an adatom, a finer k-mesh than the energies' moved an energy of adsorption by up to 0.04 eV (2.3%), a wider cell (where the site was the same) by 0.009 eV (0.5%), and more held layers by 0.06 eV (3.7%), where the percentages are of those energies' mean size.", "method": "Plane-wave PAW DFT in our DFT code. rev-vdW-DF2 made the structures and vibrations, from starts that learned potentials proposed, and r²SCAN+rVV10, optB88-vdW and RPBE are single points on those structures. optB88-vdW is close kin to rev-vdW-DF2, so their agreement shows little. RPBE has no dispersion, so it binds large fragments too weakly, to the slab and to each other. A star marks what is adsorbed. Energies are electronic, with no zero-point energy unless they say so. PET-MAD ran with D3 dispersion. The slab is Al32Rh32, with its lowest 32 atoms held, in a cell of 1.01 nm² by 25 Å, with a dipole correction. Its k-mesh is 2×2 shifted for structures and 3×3 for energies, which are extrapolated from a Gaussian smearing of 0.2 eV. Each energy had a search for lower electronic states. rev-vdW-DF2's also tested for a magnet, and the other methods have spin only where it found one. In a bond or a structure the slab's atoms are marked (s) and the layer's (l), and z is from the slab's highest atom under the layer alone. Atoms count as bonded within 1.22 times the sum of their covalent radii plus 0.1 Å, and hollows of different stacking aren't told apart. Wavenumbers are with the slab held still, so by the reduced mass the stretch of a bond to one of its atoms is too low, by up to about half where that atom is much the lighter. The layer is held still too, so the stretch of a heavy atom's bond to one of its light atoms can be several times too low. The layer's copies are spectators, and whatever the equation names is added to them. Every structure has that same count, which stay whole on the slab but are arranged anew, and its energy is taken against the layer alone, as its own search arranged it, which needn't be the lowest way. What is added can squeeze the spectators into the rest of a small cell, which can cost more than on a wide face at this coverage. Only a metal atom that is added, bare or in a complex, may bond to spectators, and not if one of its ligands is their like. Any other bond to one counts as another species, and so as another step. Whether such a layer would form, or last at a process's temperature, isn't tested here. Each reactant and product is at its lowest found, in a cell of its own with the whole layer. But AlI3* was sought by landing the free molecule, so a lower form may lie behind a barrier. A path may pass through such a form, and the values still count from the given one.", "the_layer_alone_in_rev-vdW-DF2": {"copies_by_their_bonds": {"F to 2 Al": 6, "F to 1 Al and 1 Rh": 4, "F to 1 Al": 2}, "it_rebuilds_the_face": "It moves atoms of the slab by up to about 1.8 Å."}, "search": "The learned potential PET-MAD began 18 scans and 40 guesses with the bonds half made, tried tops in 96 further arrangements of the spectators, and refined the lowest. DFT tried 3 of its lowest paths, and a lower one may exist. Moves between sites, of the spectators too, are taken to be faster than the step.", "known_errors": ["Against 15 barriers of small molecules on Ru, Rh, Ir and NiAl, derived from measurements (three are those of functionals that match molecular beams, one of them RPBE), the mean absolute error was 0.41 eV (46% of the mean size) in rev-vdW-DF2, 0.50 (55%) in r²SCAN+rVV10, 0.35 (39%) in optB88-vdW and 0.16 (18%) in RPBE. On average rev-vdW-DF2 put the 7 from the gas 0.56 eV (77%) too low, the 5 splittings on the surface 0.29 eV (31%) too low and the 3 recombinations 0.28 eV (22%) too high. In rev-vdW-DF2, 29 differences between them of over 0.2 eV (0.87 on average) were 58% off, and 86% had the right sign. So rev-vdW-DF2 missed our pass mark (0.2 eV and 25%, with differences under 50% off and 85% right in sign). RPBE met it. Trends between faces are barely tested. No measured case had a halogen, a precursor or a large ligand, or was on Mo or a silicide.", "In all 26 whole reactions that were checked against tabulated enthalpies (of metal halides, carbonyls and RuO₄), all four methods put the way from the gaseous precursor to the film too far uphill, by a mean 1.6 to 1.9 eV a molecule (47% to 57% of the mean size). Their spread doesn't show this error, and how it's shared among the steps is unknown.", "That check is of clean faces. Among spectators only two values were checked, water's binding among O on Ru and CO's barrier to burning among O on Rh (with 0.44 of a layer, against the measured 0.5), and the mean absolute error was 0.18 eV (20% of the mean size) in rev-vdW-DF2, 0.33 (37%) in r²SCAN+rVV10, 0.18 (21%) in optB88-vdW and 0.27 (30%) in RPBE. These are too few for a pass.", "A lower arrangement may exist. A fragment that is no step's reactant has seldom had such a start.", "Of 161 random states and tops on covered faces, a search twice as long from another seed found one lower by over 0.1 eV for 29 (18%), by 1.12 eV at most, and only a higher one for 25. It found one for 1 of the 2 that had none.", "In 14 random cases with no spin in the narrower cells, VASP's r²SCAN+rVV10 gave the saddles' heights over their two ends within 0.008 eV of this program's on average (1.0% of their mean size), and 0.04 eV at worst."], "outcome": "The top is a saddle that was converged on DFT's forces, with a negative curvature along its mode. DFT relaxations from its two sides gave the structures before and after it. Those could stop at 0.05 eV/Å, so either may be a shelf and no true minimum.", "top_above_the_reactants_eV": {"covered": {"rev-vdW-DF2": 0.07, "r²SCAN+rVV10": 0.08, "optB88-vdW": 0.08, "RPBE": 0.09, "range": "0.02 eV, of values near zero (0.01 eV without RPBE)"}}, "top_above_the_free_molecule_eV": {"covered": {"r²SCAN+rVV10": -3.06, "optB88-vdW": -2.54, "RPBE": -0.69, "signs": "agree"}}, "rates": {"about": "By transition-state theory, at kT/h over the highest in free energy of the top and the two sides, with no tunnelling, diffusion or count of equivalent paths. Where two fragments meet, a constant is per site, and is to be multiplied by both coverages. The adsorbate's atoms vibrate harmonically on a rigid slab, with imaginary modes and those under 50 cm⁻¹ raised to that, which understates the entropy of what is loosely bound. They leave out the layer's own vibrations and the entropy of its arrangements. The products apart have no energy here, so no rise to them is counted.", "°C": [200, 300, 400], "forward": {"rev-vdW-DF2_zero_point_change_to_the_top_eV": -0.01, "rev-vdW-DF2_prefactor_over_the_top_at_300_°C_per_s": "2.1e+12", "log10_rate_constant_per_s": {"rev-vdW-DF2": [11.6, 11.8, 11.9], "r²SCAN+rVV10": [11.6, 11.7, 11.8], "optB88-vdW": [11.6, 11.7, 11.8], "RPBE": [11.4, 11.6, 11.7], "range": [0.2, 0.2, 0.2], "range_without_RPBE": [0.0, 0.1, 0.1]}}, "from_the_gas": {"about": "Of an ideal gas that is trapped at every collision, and then either leaves or takes this step, on 15 sites a nm². It assumes a free way to where the path begins, which may be a ready hole in the layer, so the real chance may be orders of magnitude lower.", "collisions_per_site_and_s_at_10_Pa": [4000.0, 3600.0, 3400.0], "log10_chance_per_collision_if_the_way_in_is_free": {"rev-vdW-DF2": [0.0, 0.0, 0.0], "r²SCAN+rVV10": [0.0, 0.0, 0.0], "optB88-vdW": [0.0, 0.0, 0.0], "RPBE": [-0.1, -0.6, -1.2], "range": [0.1, 0.6, 1.2], "range_without_RPBE": [0.0, 0.0, 0.0]}}}, "in_rev-vdW-DF2": {"apart": {"AlI3*": "I to 1 Al and 1 Rh; I to 1 Rh; Al to a spectator's F"}, "along_the_path": {"before": {"eV_against_the_top_on_the_structures_mesh": -0.07, "parting_Al1–I3_Å": 2.58, "bonded": "I to 1 Al and 1 Rh; I to 1 Rh; Al to a spectator's F"}, "top": {"eV_against_the_top_on_the_structures_mesh": 0.0, "parting_Al1–I3_Å": 2.69, "bonded": "I to 1 Al and 1 Rh; I to 1 Rh; Al to a spectator's F"}, "after": {"eV_against_the_top_on_the_structures_mesh": -0.52, "parting_Al1–I3_Å": 4.17, "bonded": "I to 1 Rh (×2); Al to a spectator's F (×2)"}}, "at_the_top": {"bonds_to_the_slab_Å": {"I2–Rh(s)": [2.83], "I2–Al(s)": [3.24], "I3–Rh(s)": [2.8]}, "own_bonds_Å": {"Al1–I2": 2.58, "Al1–I3": 2.69, "Al1–I4": 2.45}, "bader_charge_e": 0.79, "bader_charges_e": {"Al1": 2.23, "I2": -0.4, "I3": -0.39, "I4": -0.65}, "work_function_eV": {"the_layer_alone": 7.03, "with_it": 6.08}, "wavenumbers_cm-1": "16 28 44 72 76 88 89 97 135 194 377 460", "to_the_nearest_spectators_Å": ["Al1–F(l) 1.75", "Al1–F(l) 2.60", "I2–F(l) 3.04"], "structure_Å": "Al1 0.00 0.00 1.73; I2 -0.54 2.46 1.15; I3 -2.47 -0.91 1.18; I4 0.77 -0.54 3.99; Al(s) 2.02 1.84 -0.73; Rh(s) -0.46 1.76 -1.59; Rh(s) -2.29 -0.81 -1.61; F(l) 0.61 -1.03 0.44; F(l) 2.21 0.94 0.74; F(l) -3.25 2.73 -0.18"}}, "notes": ["On the clean face's lowest proposed path DFT found no saddle, as it only falls towards the products, so there is no top to compare.", "AlI3* is bound differently on the clean face (Al to 2 Al and 1 Rh; I to 1 Rh (×3)), so the two faces' values are of unlike states."], "doubts": ["The barrier to getting through the layer from the gas has no estimate here, and may be what limits this step.", "Some of these results are doubtful; see the notes after them."], "notes_on_the_results": {"doubts": ["AlI3*, with the layer, moves an atom of the slab by about 2.35 Å, so it doesn't simply lie on the face as that was cut.", "In rev-vdW-DF2 3 of 7 starts of AlI3* didn't stay as they were. The lowest of those moved an atom of the surface by 3.7 Å, 0.87 eV below the given state, which may be short-lived.", "On PET-MAD 34 of 112 starts of AlI3* broke up, so it may split where it reaches the slab, as most of those starts put it in a ready hole in the layer. Its state is only the lowest that stayed whole.", "In rev-vdW-DF2 3 of 4 starts of AlI3* on the clean face didn't stay as they were. The lowest of those became AlI2* + I*, 0.26 eV below the given state, which may be short-lived.", "On PET-MAD 93 of 112 starts of AlI3* on the clean face broke up, so it may split as it lands. Its state is only the lowest that stayed whole.", "On a rigid slab the saddle has no imaginary mode, so its lowest one is left out of the rates.", "The top, with the layer, moves an atom of the slab by about 2.37 Å, so it doesn't simply lie on the face as that was cut.", "The top is taken against the reactant's rearranged layer too."]}, "run_times": ["a search for a fragment's layers with the learned potential PET-MAD (84 atoms): 1,673 s on 16 vCPUs (AMD EPYC).", "anneals by molecular dynamics, and relaxations with a learned potential, and not DFT (76 atoms): 103 s on one shared H100.", "relaxations with a learned potential, and not DFT (76 atoms): 1 s on one shared H100.", "rev-vdW-DF2 relaxation of a slab in our DFT code, 5 runs (76 atoms): 71 to 104 s each on 16 vCPUs (AMD EPYC, Intel Xeon).", "rev-vdW-DF2 single point on a slab in our DFT code, with a search for lower electronic states, 6 runs (76 to 80 atoms): 21 to 624 s each on 16 vCPUs (AMD EPYC, Intel Xeon).", "a search for a fragment's poses with the learned potential PET-MAD (68 atoms): 393 s on 16 vCPUs (AMD EPYC).", "a search for a step's saddles with the learned potential PET-MAD, 2 runs (68 to 80 atoms): 464 to 1,361 s each on 16 vCPUs (AMD EPYC, Intel Xeon).", "a search for a fragment's poses among spectators with the learned potential PET-MAD (80 atoms): 795 s on 16 vCPUs (Intel Xeon).", "rev-vdW-DF2 search for a saddle and its ends in our DFT code, with the learned potential PET-MAD choosing the steps (80 atoms): 950 s on 16 vCPUs (Intel Xeon).", "r²SCAN+rVV10 single point on a slab in our DFT code, with a search for lower electronic states, 3 runs (76 to 80 atoms): 99 to 285 s each on 16 vCPUs (AMD EPYC, Intel Xeon).", "optB88-vdW single point on a slab in our DFT code, with a search for lower electronic states, 3 runs (76 to 80 atoms): 38 to 97 s each on 16 vCPUs (AMD EPYC, Intel Xeon).", "RPBE single point on a slab in our DFT code, with a search for lower electronic states, 3 runs (76 to 80 atoms): 49 to 69 s each on 16 vCPUs (Intel Xeon).", "rev-vdW-DF2 force constants of an adsorbate by finite differences in our DFT code (80 atoms): 290 s on 16 vCPUs (AMD EPYC)."]}